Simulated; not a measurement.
{"formula": "MgV4O10", "space_group": "P-1", "property": "band gap", "method": {"name": "HSE06, without phonons or spin–orbit coupling", "program": "dft", "known_error": "In our tests on seven magnetic oxides of Ti or V, HSE06's gap was 0.9 to 2.2 eV wider than the measured one."}, "notes": ["The least direct gap is taken within one spin.", "Excitations within a partly filled d shell can absorb light far below this gap.", "Coordinates of k are in the reciprocal axes of the conventional cell.", "The remaining notes are on the crystal's structure and ground state.", "r²SCAN+U can choose the wrong magnetic order, or give one to a crystal that really has none.", "A U can give moments to a compound with one d electron that really has none, as it does the metal SrVO₃, and VO₂, whose ions really pair."], "caution": "The crystal's structure or ground state is in some doubt; see the notes after the results.", "values": {"band_gap_eV": 3.07, "gap_type": "indirect", "valence_top_at": "zone-boundary point k = (0.5, 0, 0)", "conduction_bottom_at": "zone-boundary point k = (0.5, 0, −0.5)", "least_direct_gap_eV": 3.25, "least_direct_gap_at": "Γ", "sizes_of_the_largest_moments_within_atomic_spheres_μB": {"V": 0.69}}, "structure": {"cell": {"a": 4.971, "b": 6.514, "c": 6.553, "alpha": 79.54, "beta": 91.04, "gamma": 89.53}, "sites": [["Mg", "1a", 0, 0, 0], ["V", "2i", 0.422, 0.6943, 0.8363], ["V", "2i", 0.4422, 0.1993, 0.7034], ["O", "2i", 0.1085, 0.743, 0.8721], ["O", "2i", 0.1184, 0.161, 0.7216], ["O", "2i", 0.3962, 0.0352, 0.1776], ["O", "2i", 0.471, 0.7198, 0.5456], ["O", "2i", 0.4904, 0.3952, 0.8625]], "relaxed_in": "r²SCAN+U (U = 1 eV on V)", "starting_structure": "a calculated one from the Materials Project"}, "ground_state": {"method": "r²SCAN+U", "program": "dft", "energy_above_hull_meV_per_atom": 74, "band_gap_eV": 1.68, "magnetic_order": "ferromagnetic", "kind_of_order_is_decided_in_this_method": false}, "notes_on_the_results": {"notes": ["Both edges belong to the majority spin.", "The remaining notes are on the crystal's structure and ground state.", "Another structure of this formula, one from the Materials Project in space group P-1 too but with its atoms arranged differently, lies 54 meV per atom below the crystal.", "The magnetic order is undecided, since the lowest states are too close to rank with confidence.", "The gap depends on the order: in r²SCAN+U and on the same k-points, another state, with opposed spins and no net moment, has a gap that is 0.17 eV wider."]}, "run_times": {"this_property": ["HSE06 single point with band energies (15 atoms, 48 k-points, bands at 8 k-points, spin-polarised): 48 s on 16 vCPUs (AMD EPYC)."]}}